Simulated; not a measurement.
{"formula": "LiEr3Hg2", "space_group": "Cmmm", "property": "vacancy", "of": {"defect": "Li vacancy", "charge": 0}, "method": {"name": "r²SCAN supercell, relaxed in a fixed cell", "program": "our DFT code", "known_error": "In 25 pure metals the vacancy's energy was 0.3 eV from the measured one on average and up to 1.1 eV off; no alloy or metallic compound was checked, and of magnetic compounds only two oxides, whose O vacancies were 0.3 and 0.9 eV too high."}, "notes": ["It is in a supercell of 54 atoms that repeats every 10.9 Å.", "Its cell was run without spin, so no moment was looked for.", "The 4f electrons of Er are held in the core, so their moments are left out, and their number can't change beside a vacancy.", "In the compound the chemical potential of Li is at most its element's, and wherever it is lower, the vacancy costs less by as much.", "The values leave out spin–orbit coupling.", "The remaining notes are on the crystal's structure and ground state.", "Er is calculated as trivalent, with its 4f electrons held in the core, so their moment and levels are left out. Its PAW file is pslibrary's, regenerated with an added f projector that was set by agreement with VASP.", "The ground state's values with spin–orbit coupling are our DFT code's without it, plus the changes that VASP finds in r²SCAN, since our DFT code can't add it with our PAW files that hold 4f electrons in the core."], "structure": {"cell": {"a": 5.062, "b": 15.617, "c": 3.688}, "sites": [["Li", "2a", 0, 0, 0], ["Er", "2c", 0.5, 0, 0.5], ["Er", "4j", 0, 0.1707, 0.5], ["Hg", "4i", 0, 0.3464, 0]], "relaxed_in": "r²SCAN", "starting_structure": "a calculated one from the Alexandria database"}, "values": {"formation_energy_with_its_atom_put_in_its_element_eV": 0.81, "the_same_with_no_atom_moved_eV": 0.98, "element_as": "bcc Li (space group Im-3m)", "change_of_net_moment_without_4f_moments_muB": null}, "ground_state": {"method": "r²SCAN", "program": "our DFT code", "energy_above_hull_meV_per_atom": 53, "magnetic_order_without_4f_moments": "none"}, "notes_on_the_results": {"notes": ["Relaxing moves the nearest atoms: 8 Er by 0.01 to 0.11 Å inwards; 4 Hg by 0.15 Å outwards; 2 Li by 0.08 Å outwards.", "A learned potential (PET-OMat) gave DFT its first guess, and found no other low minimum by pushing the atoms around this vacancy."]}, "run_times": {"this_property": ["The learned potential PET-OMat, relaxations of a supercell with a vacancy (53 atoms, 1 defect position): 34 s on 16 vCPUs (Intel Xeon).", "Our DFT code, r²SCAN relaxation in a fixed cell, 2 runs (16 k-points, 4 steps): 31 s (53 atoms) and 36 s (54 atoms) on 16 vCPUs (Intel Xeon).", "Our DFT code, r²SCAN single point, 2 runs (6 atoms): 10 s (144 k-points) and 27 s (972 k-points) on 4 vCPUs (Intel Xeon).", "Our DFT code, r²SCAN single point, 2 runs (53 atoms): 24 s (16 k-points) and 2.6 min (108 k-points) on 16 vCPUs (Intel Xeon).", "Together these used 77 vCPU-minutes.", "Its runs, timed or not, include those on the perfect crystal, but not any shared ones behind its element's energy."]}}